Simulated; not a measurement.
{"formula": "BaNiS2", "space_group": "P4/nmm", "property": "magnetocrystalline anisotropy and orbital moments", "method": {"name": "r²SCAN with spin–orbit coupling, in the projected form, by second variation, summed by tetrahedra", "program": "dft", "known_error": "On 20 ferromagnetic metals in our tests, given their measured structures and orders, it had the measured easy direction for 16 and the anisotropy constant within a factor of two for 10, but another order can reverse its sign. r²SCAN has no unique form for spins that can tilt. On 60 random magnets with small cells, in the DFT code but with smearing, older PAW data and coarser k-meshes, the spin–orbit part in its multicollinear form, which we trust less, differed from the projected form's by a median of 21%, and had the other sign for 6. In the projected form, second variation came within 10% of self-consistent runs for 56 of the 58 of those that had both."}, "notes": ["In the calculated order, spins are opposed in half of the Ni–Ni pairs at 3.50 Å and in all at 4.49 Å. The real crystal's pattern can be another.", "The anisotropy is for 0 K, and includes the dipolar energy. We haven't tested the orbital moments against measurements.", "An element's sites are numbered as they come in the structure.", "The remaining notes are on the crystal's structure and ground state.", "Without a U, r²SCAN can turn an insulating sulfide or selenide with moments into a metal, as r²SCAN did GaV₄S₈ in our tests, though most such metals had no gap in HSE06 either.", "r²SCAN can give a metal moments that are too large, or that the real one lacks, and can choose the wrong order."], "caution": "The crystal's structure or ground state is in some doubt; see the notes after the results.", "values": {"anisotropy_constant_MJ_per_m3": 0.1, "anisotropy_energy_meV_per_magnetic_atom": 0.056, "easy_axis": "[1 −1 0]", "hard_axis": "c", "direction_is_clear_of_the_k_point_error": true, "orbital_moments_μB": {"spins along [1 −1 0]": {"Ni": 0.084, "S2": -0.004}, "spins along [110]": {"Ni": 0.082, "S2": -0.004}}}, "structure": {"origin_choice": 2, "cell": {"a": 4.489, "c": 8.888}, "sites": [["Ba", "2c", 0.25, 0.25, 0.3044], ["Ni", "2c", 0.25, 0.25, 0.9168], ["S", "2a", 0.75, 0.25, 0], ["S", "2c", 0.25, 0.25, 0.6578]], "relaxed_in": "r²SCAN", "starting_structure": "a measured one from the Crystallography Open Database"}, "ground_state": {"method": "r²SCAN", "program": "dft", "energy_above_hull_meV_per_atom": 22, "magnetic_order": "antiferromagnetic"}, "notes_on_the_results": {"notes": ["Spin–orbit coupling is added to the collinear state by second variation. In r²SCAN the spin moments within atomic spheres are Ni ±1.14, S2 ±0.06 μB.", "The easiest direction is [1 −1 0]. Spins along [110] cost 0.056 meV per magnetic atom more, and along c, the hardest, 0.221. The barrier between the first two is K = 0.100 MJ/m³, to within about 0.004 from the k-points and how they are summed. The order has less symmetry than the crystal, and these directions are for one of its domains.", "In meV per magnetic atom, the energy along [110] less that along [1 −1 0] is made of +0.060 from spin–orbit coupling in second variation with smearing, +0.003 from removing the smearing and −0.007 from the dipolar fields between the atoms (without a sample's shape). Half the change in each element's spin–orbit energy is Ba −0.007, Ni +0.054, S +0.011. That splits what two elements cause together equally between them, and would add up to the first part if second order were exact.", "Orbital moments are means over a site's atoms, projected on orthogonalised (Löwdin) atomic orbitals, in second variation, and positive where parallel to the atom's spin.", "The dipolar part is summed over the spin density of the run without spin–orbit coupling. It leaves out each atom's field on itself, taking an atom to be all the points that lie nearest to it. With touching spheres as the atoms, it would be −0.006 meV per magnetic atom, in place of −0.007.", "In its projected form, r²SCAN sees the spin density only along the direction that is being tested, so a tilt of the spins away from that direction has no exchange field.", "The finest k-mesh has 864 points. The directions' energies are summed on it by tetrahedra, which have no smearing but converge more slowly with the k-mesh. The density, the spin and orbital moments and the elements' shares have a Gaussian smearing of 0.1 eV. The PAW data and the cutoff, of 528 eV, are the defaults of the DFT code.", "The remaining notes are on the crystal's structure and ground state.", "In its magnetic order, a distortion strains the crystal by up to 0.3%, which is averaged out in the structure that is given."]}, "run_times": {"this_property": ["r²SCAN single point (16 atoms, 108 k-points, spin-polarised): 16 s on 8 vCPUs (Intel Xeon).", "NumPy and SciPy, dipolar sum over the spin density: 5 s on 8 vCPUs (Intel Xeon).", "r²SCAN single point with force-theorem magnetic anisotropy, continued from the converged state (16 atoms, 108 k-points, 864-point k-mesh for the non-self-consistent bands, spin-polarised): 4.3 min on 8 vCPUs (Intel Xeon).", "Together these used 37 vCPU-minutes."]}}